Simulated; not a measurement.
{"formula": "Ni6Rh2Zn", "space_group": "C2/m", "property": "orbital make-up of the electronic states", "method": {"name": "r²SCAN, with Löwdin's projections of the states", "program": "our DFT code", "known_error": "In our tests on 61 crystals, our DFT code and VASP agreed within 0.05 eV on a centre and 1 point on a share nine times in ten, but another choice of orbitals often changes a share by 10 to 60% of itself, and typically moves a centre by 0.1 eV, or by 0.3 for an early metal's d and 0.7 for a metal's p."}, "notes": ["Our DFT code projects the states on free atoms' orbitals, made orthogonal by Löwdin's method, and our own script averages over energy, so counts and shares are approximate.", "A shell's centre is the mean energy of the middle 80% of its filled states, over all its element's atoms, and its marks are the means around their 10% and 90% points. Its count includes its share of the bonds, so a formally empty shell has one too.", "In our tests against measurement (in arXiv:1505.05245 and arXiv:2007.11150), r²SCAN put the d states of Zn and Cd 1.6 to 3.2 eV too high.", "Energies are from the Fermi level, and states are counted down to −12 eV, or −17 for Zn 3d. A shell may have gaps between its marks, so its centre is a mean and needn't be a level. Weight in a distant band can pull a mark far out, and the centre too.", "Densities of states are of both spins, and are converged to about 5%, except beside narrow peaks and in dips. Those at the Fermi level are averaged over about 0.1 eV, so beside a steep edge they take in its tail.", "The rest of the states lies in shells that aren't named, such as most elements' outer s, or in no orbital, as between the atoms. Most metals' empty p shells aren't projected on, so their neighbours' counts and shares take in part of that weight.", "The remaining notes are on the crystal's structure and ground state.", "r²SCAN can give a metal moments that are too large, or that the real one lacks, and can choose the wrong order."], "caution": "The crystal's structure or ground state is in some doubt; see the notes after the results.", "structure": {"cell": {"a": 8.056, "b": 3.583, "c": 7.657, "beta": 108.72}, "sites": [["Ni", "4i", 0.0024, 0, 0.3397], ["Ni", "4i", 0.3353, 0, 0.1127], ["Ni", "4i", 0.3372, 0, 0.4451], ["Rh", "4i", 0.3276, 0, 0.7711], ["Zn", "2a", 0, 0, 0]], "relaxed_in": "r²SCAN", "starting_structure": "a calculated one from the Alexandria database"}, "values": {"filled_shells": {"Ni 3d": {"electrons_per_atom": 8.8, "centre_eV": -2.19, "lower_mark_eV": -4.2, "upper_mark_eV": -0.7}, "Rh 4d": {"electrons_per_atom": 8.5, "centre_eV": -3.04, "lower_mark_eV": -5.2, "upper_mark_eV": -0.7}, "Zn 3d": {"electrons_per_atom": 10.0, "centre_eV": -7.41, "lower_mark_eV": -7.6, "upper_mark_eV": -6.5}}, "states_at_the_fermi_level_per_eV_per_atom": 0.85, "mean_states_per_eV_per_atom_in_ranges_from_the_fermi_level": {"−1.5 to 0 eV": 1.64, "−0.3 to 0 eV": 0.91, "0 to 0.3 eV": 0.87, "0 to 1.5 eV": 0.66}, "shares_at_the_fermi_level_percent": {"Ni 3d": 69, "Rh 4d": 21, "the rest": 10}, "states_at_the_fermi_level_per_eV_per_atom_of_its_element": {"Ni 3d": 0.88, "Rh 4d": 0.79, "Zn 3d": 0.019}}, "ground_state": {"method": "r²SCAN", "program": "our DFT code", "energy_above_hull_meV_per_atom": 41, "magnetic_order": "ferromagnetic"}, "notes_on_the_results": {"notes": ["Within 1.5 eV of the Fermi level the density of states, per eV and atom and averaged over about 0.1 eV, is highest (2.36) at −0.95 eV. Within 1.5 eV of the Fermi level it is lowest (0.30) at the upper end of that range.", "The remaining notes are on the crystal's structure and ground state.", "The ground state leaves out spin–orbit coupling, which is strong on Rh, and can change or remove the moments, and with them the order and any gap."]}, "run_times": {"this_property": ["Our DFT code, r²SCAN single point with density of states (9 atoms, 11×11×11 k-mesh, 21×21×21 k-mesh for the density of states, spin-polarised): 4.3 min on 16 vCPUs (AMD EPYC)."]}}